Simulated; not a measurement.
{"material": "amorphous SiO₂/largely crystalline HfO₂ with an oxide layer of Ge", "family": "dipole layers between amorphous silica and largely crystalline hafnia", "design": {"dopant": "Ge", "codopant": null, "share": 50}, "added_cations_1e14_per_cm2": {"Ge": 7.26}, "method": "Learned potentials made this structure. NEP89 quenched the two films, and PET-MAD relaxed them, and then, with every mass set to 25 u, melted the middle of the stack at 5000 K, held it at 3200 K for 4.5 ps, cooled it to 1400 K in 9 ps and then to 100 K, and relaxed it. r²SCAN at 500 eV (PAW, Γ point, dipole correction) then relaxed it for up to 12 steps, towards 0.12 eV/Å. Atoms tagged 0 stayed where the potentials put them, and those tagged 2 moved as one body. The undoped stacks' and crystalline oxides' values were calculated beforehand in the DFT code, with the same PAW files. A threshold shift is the vacuum step of a blank, which is the same stack with a layer of HfO₂, less this stack's.", "check_against_measurements": "This method missed its check: for six elements, differences between mean shifts were 0.32 V off, where 0.25 was allowed and predicting no change gives 0.44. That supports a large change's direction, and not its size. The other quantities are unchecked. No measured shift was compared for Ge.", "limits": "There is no silicon channel, gate metal or fixed charge, and the layer was put at the interface by hand. The potentials have no explicit long-range electrostatics. PET-MAD's energies favour large dipoles more than r²SCAN's do, so it probably exaggerates differences between layers. The slab's free faces can set its gap. The melt's height is fixed by an assumed volume for each oxide, which the added thickness mostly repeats.", "note": "This is one small glass. Its step scatters from glass to glass by 0.6 to 1.2 V, depending on the layer, so only the mean of many is a prediction. A state's shares are as the DFT code divides it among the atoms, and another division would give other shares.", "zero_of_the_shifts": "The blank only adds HfO₂ to HfO₂, which should shift nothing, yet its vacuum step lies 0.26 ± 0.05 V from that of the stack with no layer, for an unknown cause. So the zero of these shifts is unsure by about that much, and those from the blank were mostly more negative than the measured ones.", "threshold_shift_of_all_cells_V": {"mean": 0.011, "standard_error": 0.078, "cells": 122, "mean_from_the_stack_with_no_layer": 0.277}, "r2SCAN": {"vacuum_step_hafnia_less_silica_eV": -1.256, "slab_gap_eV": 4.023, "highest_filled_state_shares": {"Si": 0.0, "O": 0.95, "Hf": 0.05, "Ge": 0.0}, "lowest_empty_state_shares": {"Si": 0.05, "O": 0.56, "Hf": 0.13, "Ge": 0.26}, "threshold_shift_V": -0.576, "largest_force_left_eV_per_angstrom": 0.098, "dopants": {"Ge": {"effective_coordination_number": 4.05, "oxygen_bond_angstrom": 1.758, "share_of_its_oxygens_on_Si": 0.42, "share_of_its_oxygens_on_Hf": 0.35}}, "Si_O_Si_bridges": 42, "oxygens_on_one_Si": 12, "O_O_bonds": 0}, "structure_from_the_learned_potentials": {"cell_angstrom": [10.5, 10.5, 29.0], "elements": "Si O O O O Si O Si O O O O O O O O Si O O O O Si Si O Si Si Si Si O O O O O O O O O Si O O O Si Si O O O Si O Si Si Si Si O O Si O O O O O O O Si Si O O Si Si O Si O O Hf O O O Hf O O Hf O Hf Hf Hf O O O Hf Hf Hf O O O O O O O O O O O Hf O Hf Hf O O O Hf Hf O Hf O Hf O O O O O Hf Hf O O O O O Hf O O O O Hf Hf O Hf O O O O O O O Hf Hf Ge O Ge Ge O O O O O O O O O O Ge Ge O Ge O O O Ge Ge O", "tags": "111110011001101000000000011101110111111111001001100110110110101100000001212111111121211212121212122122221121111111212222212221112212211122221222111111111111111111111111", "positions_angstrom": [[2.247, 9.254, 11.147], [8.325, 4.73, 11.194], [1.006, 9.148, 12.204], [2.498, 7.788, 10.472], [4.601, 0.559, 10.214], [8.188, 0.898, 6.714], [1.486, 5.811, 5.065], [3.451, 3.86, 14.199], [8.225, 5.769, 13.604], [5.612, 6.841, 7.061], [10.018, 4.666, 8.324], [7.307, 1.445, 10.06], [0.442, 0.351, 17.701], [2.063, 1.444, 7.685], [9.426, 8.297, 13.558], [3.98, 1.221, 5.736], [5.26, 0.381, 6.307], [0.76, 6.857, 7.38], [5.217, 0.581, 7.907], [10.128, 4.132, 5.818], [8.543, 2.496, 7.04], [6.962, 6.324, 7.86], [1.515, 7.2, 5.974], [6.756, 0.891, 5.902], [4.861, 9.972, 9.015], [2.034, 6.307, 10.95], [8.542, 0.497, 9.518], [9.06, 9.566, 14.566], [9.312, 0.175, 5.739], [4.266, 3.494, 12.861], [7.549, 7.249, 10.877], [3.278, 5.29, 11.278], [3.102, 7.544, 6.187], [1.829, 10.346, 9.92], [5.12, 3.113, 10.513], [3.617, 9.306, 12.16], [6.118, 9.173, 9.706], [0.404, 3.475, 14.378], [1.938, 3.317, 14.015], [10.056, 1.196, 9.336], [6.598, 5.492, 9.204], [5.77, 1.61, 10.724], [1.259, 4.335, 5.778], [4.125, 8.691, 8.322], [1.399, 5.58, 9.693], [7.865, 5.227, 6.994], [2.407, 1.551, 6.054], [7.755, 3.204, 13.345], [8.64, 4.441, 12.756], [0.943, 5.465, 8.201], [9.067, 4.085, 7.073], [7.541, 8.43, 9.763], [5.079, 1.778, 17.572], [0.387, 9.993, 7.604], [0.419, 7.855, 13.031], [8.088, 9.461, 15.885], [1.448, 0.438, 5.358], [8.634, 9.547, 10.273], [5.828, 5.334, 11.669], [7.754, 7.709, 8.292], [10.152, 3.898, 13.001], [8.077, 10.421, 8.059], [7.092, 5.7, 10.735], [4.578, 4.313, 11.516], [0.643, 8.482, 5.421], [5.111, 9.277, 5.982], [0.287, 9.986, 5.98], [4.492, 8.036, 6.866], [2.027, 2.975, 5.321], [0.948, 0.635, 8.605], [1.867, 4.512, 7.281], [5.984, 1.313, 12.283], [8.407, 9.837, 22.397], [7.906, 3.397, 16.353], [4.527, 9.83, 23.883], [3.573, 4.626, 18.427], [9.777, 1.134, 19.607], [5.863, 2.693, 19.93], [8.597, 9.868, 20.175], [2.421, 6.417, 18.522], [6.449, 4.554, 18.293], [4.913, 8.239, 19.682], [0.573, 1.076, 23.494], [1.998, 9.733, 18.73], [7.292, 1.088, 22.114], [8.897, 6.32, 20.253], [10.159, 3.038, 18.046], [5.824, 1.083, 23.508], [7.305, 6.441, 18.079], [3.164, 6.321, 22.403], [3.416, 9.81, 20.304], [1.718, 9.823, 23.921], [6.03, 6.48, 19.809], [4.527, 6.325, 23.885], [3.54, 6.416, 20.282], [1.719, 6.32, 23.922], [2.074, 2.869, 16.927], [6.972, 6.337, 23.935], [1.722, 2.822, 23.921], [1.108, 5.037, 19.27], [4.577, 4.581, 21.92], [0.575, 8.074, 23.498], [4.573, 1.078, 21.922], [0.574, 4.573, 23.497], [2.001, 3.198, 18.877], [0.59, 10.014, 20.078], [4.53, 2.833, 23.876], [8.138, 1.028, 18.159], [6.855, 2.59, 18.221], [9.82, 8.229, 19.869], [0.963, 7.845, 18.812], [4.531, 1.104, 19.793], [3.413, 2.903, 20.324], [9.77, 4.432, 19.791], [9.82, 1.088, 21.91], [3.436, 8.25, 18.309], [9.824, 8.082, 21.914], [4.577, 8.073, 21.925], [9.777, 9.837, 23.868], [5.824, 4.583, 23.509], [8.41, 6.337, 22.403], [10.454, 4.643, 15.452], [7.295, 8.085, 22.117], [6.973, 2.834, 23.929], [6.97, 9.834, 23.927], [6.103, 8.131, 17.938], [4.958, 4.687, 19.84], [5.856, 10.133, 19.351], [2.046, 1.073, 22.106], [9.778, 6.331, 23.876], [8.495, 2.836, 20.132], [8.408, 2.838, 22.399], [3.163, 9.824, 22.404], [2.204, 6.267, 16.618], [7.476, 9.596, 17.794], [8.661, 8.08, 18.229], [9.822, 4.585, 21.914], [2.05, 8.072, 22.113], [7.294, 4.59, 22.119], [2.046, 4.573, 22.108], [0.597, 2.593, 20.187], [9.78, 2.833, 23.87], [5.826, 8.081, 23.512], [3.162, 2.825, 22.399], [9.523, 4.055, 16.78], [5.432, 9.976, 14.27], [3.515, 1.908, 16.591], [6.611, 0.605, 13.713], [3.607, 8.178, 14.92], [4.173, 2.988, 15.358], [3.358, 5.473, 14.254], [9.092, 5.304, 17.943], [2.897, 1.096, 18.551], [0.828, 6.567, 12.046], [6.452, 1.672, 15.104], [8.259, 0.083, 13.548], [5.851, 7.418, 13.466], [0.046, 10.025, 15.057], [2.562, 6.797, 15.05], [6.889, 3.319, 14.848], [5.918, 4.749, 14.744], [4.563, 8.672, 13.555], [1.084, 7.393, 14.414], [2.576, 0.532, 15.875], [10.435, 2.126, 15.188], [0.796, 0.788, 16.0], [6.764, 6.298, 14.465], [7.245, 6.587, 16.1]]}, "structure_after_r2SCAN": {"cell_angstrom": [10.5, 10.5, 29.0], "elements": "Si O O O O Si O Si O O O O O O O O Si O O O O Si Si O Si Si Si Si O O O O O O O O O Si O O O Si Si O O O Si O Si Si Si Si O O Si O O O O O O O Si Si O O Si Si O Si O O Hf O O O Hf O O Hf O Hf Hf Hf O O O Hf Hf Hf O O O O O O O O O O O Hf O Hf Hf O O O Hf Hf O Hf O Hf O O O O O Hf Hf O O O O O Hf O O O O Hf Hf O Hf O O O O O O O Hf Hf Ge O Ge Ge O O O O O O O O O O Ge Ge O Ge O O O Ge Ge O", "tags": "111110011001101000000000011101110111111111001001100110110110101100000001212111111121211212121212122122221121111111212222212221112212211122221222111111111111111111111111", "positions_angstrom": [[2.21, 9.367, 11.133], [8.249, 4.77, 11.187], [0.922, 9.32, 12.123], [2.467, 7.888, 10.49], [4.61, 0.579, 10.21], [8.188, 0.898, 6.714], [1.486, 5.811, 5.065], [3.365, 4.065, 14.19], [8.133, 5.986, 13.538], [5.612, 6.841, 7.061], [10.018, 4.666, 8.324], [7.273, 1.479, 10.032], [0.258, 0.859, 17.687], [2.063, 1.444, 7.685], [9.392, 8.538, 13.583], [3.98, 1.221, 5.736], [5.26, 0.381, 6.307], [0.76, 6.857, 7.38], [5.217, 0.581, 7.907], [10.128, 4.132, 5.818], [8.543, 2.496, 7.04], [6.962, 6.324, 7.86], [1.515, 7.2, 5.974], [6.756, 0.891, 5.902], [4.861, 9.972, 9.015], [1.967, 6.417, 10.956], [8.524, 0.527, 9.515], [9.043, 9.866, 14.518], [9.312, 0.175, 5.739], [4.156, 3.638, 12.855], [7.528, 7.273, 10.864], [3.216, 5.399, 11.257], [3.102, 7.544, 6.187], [1.844, 10.416, 9.879], [5.025, 3.179, 10.482], [3.541, 9.475, 12.152], [6.107, 9.176, 9.708], [0.315, 3.786, 14.389], [1.843, 3.539, 14.041], [10.046, 1.206, 9.317], [6.561, 5.504, 9.192], [5.732, 1.692, 10.693], [1.259, 4.335, 5.778], [4.125, 8.691, 8.322], [1.343, 5.669, 9.699], [7.865, 5.227, 6.994], [2.407, 1.551, 6.054], [7.722, 3.402, 13.437], [8.567, 4.616, 12.764], [0.943, 5.465, 8.201], [9.067, 4.085, 7.073], [7.538, 8.451, 9.754], [5.013, 2.334, 17.67], [0.387, 9.993, 7.604], [0.357, 8.059, 12.995], [8.066, 9.888, 15.837], [1.448, 0.438, 5.358], [8.613, 9.577, 10.273], [5.76, 5.395, 11.645], [7.754, 7.709, 8.292], [10.097, 4.146, 12.985], [8.077, 10.421, 8.059], [7.033, 5.742, 10.721], [4.497, 4.393, 11.485], [0.643, 8.482, 5.421], [5.111, 9.277, 5.982], [0.287, 9.986, 5.98], [4.492, 8.036, 6.866], [2.027, 2.975, 5.321], [0.948, 0.635, 8.605], [1.867, 4.512, 7.281], [5.956, 1.534, 12.269], [8.262, 10.468, 22.367], [7.765, 3.844, 16.372], [4.381, 10.461, 23.853], [3.441, 5.252, 18.432], [9.661, 1.72, 19.575], [5.713, 3.319, 20.002], [8.476, 10.48, 20.18], [2.278, 7.038, 18.504], [6.31, 5.141, 18.287], [4.78, 8.857, 19.636], [0.427, 1.707, 23.464], [1.854, 10.314, 18.714], [7.147, 1.719, 22.084], [8.788, 6.933, 20.229], [10.055, 3.629, 18.02], [5.678, 1.714, 23.477], [7.119, 7.029, 17.948], [3.019, 6.952, 22.373], [3.273, 10.428, 20.272], [1.572, 10.454, 23.891], [5.891, 7.112, 19.723], [4.381, 6.956, 23.855], [3.4, 7.046, 20.257], [1.573, 6.952, 23.892], [2.04, 3.471, 16.904], [6.826, 6.968, 23.905], [1.576, 3.453, 23.891], [0.959, 5.666, 19.243], [4.431, 5.212, 21.89], [0.429, 8.705, 23.468], [4.427, 1.709, 21.892], [0.428, 5.204, 23.467], [1.861, 3.837, 18.834], [0.466, 10.623, 20.069], [4.384, 3.464, 23.846], [8.018, 1.574, 18.151], [6.804, 3.199, 18.364], [9.659, 8.839, 19.838], [0.809, 8.455, 18.779], [4.413, 1.71, 19.775], [3.249, 3.495, 20.286], [9.639, 5.058, 19.752], [9.674, 1.719, 21.88], [3.294, 8.853, 18.268], [9.678, 8.713, 21.884], [4.431, 8.704, 21.895], [9.631, 10.468, 23.838], [5.678, 5.214, 23.479], [8.264, 6.968, 22.373], [10.35, 5.02, 15.386], [7.149, 8.716, 22.087], [6.827, 3.465, 23.899], [6.824, 10.465, 23.896], [5.937, 8.741, 17.81], [4.824, 5.309, 19.821], [5.728, 10.701, 19.369], [1.9, 1.704, 22.076], [9.632, 6.962, 23.846], [8.324, 3.458, 20.049], [8.262, 3.468, 22.368], [3.017, 10.455, 22.374], [2.086, 6.714, 16.622], [7.326, 10.182, 17.686], [8.466, 8.661, 18.218], [9.676, 5.216, 21.884], [1.905, 8.703, 22.083], [7.149, 5.221, 22.089], [1.901, 5.204, 22.078], [0.44, 3.225, 20.158], [9.635, 3.464, 23.84], [5.68, 8.712, 23.482], [3.017, 3.456, 22.369], [9.366, 4.581, 16.735], [5.459, 10.156, 14.205], [3.387, 2.349, 16.702], [6.603, 0.848, 13.704], [3.672, 8.364, 14.907], [4.12, 3.202, 15.336], [3.256, 5.678, 14.26], [8.921, 5.871, 17.858], [2.778, 1.686, 18.507], [0.757, 6.733, 12.042], [6.427, 1.881, 15.128], [8.249, 0.343, 13.461], [5.766, 7.598, 13.272], [0.027, 10.348, 15.003], [2.54, 7.057, 15.031], [6.766, 3.561, 14.884], [5.814, 4.999, 14.689], [4.548, 8.879, 13.499], [1.108, 7.703, 14.354], [2.434, 0.944, 16.008], [10.287, 2.483, 15.22], [0.656, 1.148, 15.976], [6.655, 6.536, 14.351], [7.05, 7.019, 15.966]]}, "run_times": ["melt and quench of 2 cells with the learned potential PET-MAD, 64 runs (168 atoms): 2,081 to 5,471 s each on 4 vCPUs (AMD EPYC, Intel Xeon).", "r²SCAN relaxation, 127 runs (168 atoms): 105 to 749 s each on 16 vCPUs (AMD EPYC, Intel Xeon).", "HSE06 single point, 4 runs (168 atoms): 431 to 1,491 s each on 16 vCPUs (AMD EPYC, Intel Xeon)."]}